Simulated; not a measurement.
{"formula": "Ni6SiTe2", "space_group": "I4mm", "property": "relaxed structure and formation energy", "method": {"name": "r²SCAN", "program": "dft", "known_error": "On compounds other than oxides and halides in our tests, it missed measured formation enthalpies by 0.06 eV per atom and volumes by 1.6% on average. Its competing phases and elements may have used any of our builds. Put on one zero, their energies agreed within 0.13 meV per atom in nine of ten, but about one magnetic run in fifty ended in another state."}, "notes": ["A learned potential took the relaxation's first steps, and DFT finished it. No distortion of lower symmetry was looked for, except any that an order of spins or orbitals brings, so the crystal may be unstable against one.", "The values with spin–orbit coupling rest on a further run, with no atom moved and the spins started along c. All the others leave it out.", "The hull is built from a list of measured and predicted phases of these elements, in the same method. Most of those were relaxed by a learned potential and then loosely by DFT, which in a few left the potential's cell as it was.", "In our tests the cohesive energies of 22 transition metals missed by 0.4 eV per atom on average, and a compound carries its elements' errors in proportion.", "The states at the Fermi level are averaged over about 0.1 eV.", "A label such as Ni1 counts that element's sites, in the structure's order.", "The formation energy is relative to ferromagnetic fcc Ni, diamond Si and trigonal Te.", "Our list of phases has no other structure of this formula, so none was compared."], "caution": "Some of these results are doubtful; see the notes after them.", "structure": {"cell": {"a": 3.698, "c": 18.568}, "sites": [["Ni", "2a", 0, 0, 0], ["Ni", "2a", 0, 0, 0.3092], ["Ni", "4b", 0, 0.5, 0.0835], ["Ni", "4b", 0, 0.5, 0.4159], ["Si", "2a", 0, 0, 0.499], ["Te", "2a", 0, 0, 0.173], ["Te", "2a", 0, 0, 0.8195]], "relaxed_in": "r²SCAN", "before_relaxation": {"source": "a calculated one, made by putting other elements into a structure from the Materials Project or the Crystallography Open Database and relaxing it with the learned potential PET-OMat", "space_group": "I4mm", "cell": {"a": 3.742, "c": 18.478}, "sites": [["Ni", "2a", 0, 0, 0], ["Ni", "2a", 0, 0, 0.3114], ["Ni", "4b", 0, 0.5, 0.0843], ["Ni", "4b", 0, 0.5, 0.4158], ["Si", "2a", 0, 0, 0.499], ["Te", "2a", 0, 0, 0.1742], ["Te", "2a", 0, 0, 0.8175]]}}, "values": {"formation_energy_eV_per_atom": -0.251, "energy_above_hull_meV_per_atom": 54, "cohesive_energy_eV_per_atom": 4.38, "band_gap_eV": 0.0, "states_at_fermi_level_per_eV_per_atom": 0.55, "unenhanced_sommerfeld_coefficient_mJ_per_K2_per_mol_of_atoms": 1.29, "density_g_per_cm3": 8.31, "volume_Å3_per_atom": 14.1, "magnetic_order": "ferromagnetic", "kind_of_order_is_decided_in_this_method": false, "net_moment_μB_per_formula_unit": 0.22, "formation_energy_with_spin_orbit_eV_per_atom": -0.245, "band_gap_with_spin_orbit_eV": 0.0, "dimensions_of_bonding": 3, "is_polar": true, "nearest_neighbours_Å": {"Ni–Ni": 2.41, "Ni–Si": 2.41, "Ni–Te": 2.49}, "neighbours": {"Ni1": "8 Ni (4 at 2.41 and 4 at 2.42 Å) and 4 Si at 2.61 Å [cuboctahedron]", "Ni2": "5 Te (1 at 2.53 and 4 at 2.62 Å) and 4 Ni at 2.71 Å", "Ni3": "6 Ni (2 at 2.41 and 4 at 2.61 Å), 2 Si at 2.43 Å and 2 Te at 2.49 Å", "Ni4": "2 Si at 2.41 Å, 8 Ni (2 at 2.42, 4 at 2.61 and 2 at 2.71 Å) and 2 Te at 2.57 Å", "Si": "12 Ni (4 at 2.41, 4 at 2.43 and 4 at 2.61 Å) [cuboctahedron]", "Te1": "5 Ni (4 at 2.49 and 1 at 2.53 Å)", "Te2": "8 Ni (4 at 2.57 and 4 at 2.62 Å)"}, "shortest_distances_of_other_pairs_Å": {"Si–Si": 3.7}, "lowest_mixture_of_other_formulas": [{"formula": "Ni5SiTe2", "space_group": "I4/mmm", "share_of_atoms": 0.889, "formation_energy_eV_per_atom": -0.343, "structure_is_by_analogy": true}, {"formula": "Ni", "share_of_atoms": 0.111}], "energy_above_that_mixture_meV_per_atom": 54}, "notes_on_the_results": {"notes": ["Through its 5 Te, Ni2 shares edges with 8 Ni, and corners with 16 Ni (Ni–Te–Ni 124 to 172°). Through its 2 Te, Ni3 shares corners with 8 Ni (Ni–Te–Ni 63 to 132°). Through its 2 Te, Ni4 shares edges with 2 Ni, and corners with 10 Ni (Ni–Te–Ni 61 to 124°). That count leaves out Si.", "The relaxed crystal is itself among the listed phases, one built by analogy with a form of Ni₆SnTe₂.", "The magnetic order is undecided, since the lowest states are too close to rank with confidence. DFT often gives a metal weak moments that the real one lacks, so this one's may not be real.", "Its states at the Fermi level have no value with spin–orbit coupling, since the ground state and the further runs with it and without it don't all have the same net moment, which may or may not be the coupling's doing."]}, "run_times": {"relaxation_and_ground_state": ["r²SCAN single point, 8 runs (9 atoms): from 11 s (512 k-points, light settings) to 37 s (675 k-points, spin-polarised) on 4 vCPUs (AMD EPYC), summing to 2.8 min.", "r²SCAN single point, 4 runs (spin-polarised, light settings): from 18 s (9 atoms, 512 k-points) to 46 s (18 atoms, 288 k-points) on 16 vCPUs (AMD EPYC), summing to 1.9 min.", "r²SCAN relaxation (9 atoms, 288 k-points, 5 steps): 26 s on 4 vCPUs (AMD EPYC).", "r²SCAN single point with band energies (9 atoms, 675 k-points, bands at 157 k-points, spin-polarised): 23 s on 16 vCPUs (AMD EPYC).", "r²SCAN single point with density of states (9 atoms, 144 k-points, 1,152-point k-mesh for the density of states, spin-polarised): 17 s on 16 vCPUs (AMD EPYC).", "r²SCAN+SOC single point with density of states (9 atoms, 144 k-points, 1,152-point k-mesh for the density of states): 37 s on 16 vCPUs (AMD EPYC).", "Together these used 64 vCPU-minutes."]}}